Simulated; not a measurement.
{"formula": "CaOs2P2", "space_group": "I4/mmm", "property": "electric field gradients and quadrupole couplings", "method": {"name": "r²SCAN", "program": "dft", "known_error": "These runs use's own PAW data, which differ from the ground state's."}, "notes": ["The gradients are for atoms at rest. Vzz is the tensor's principal value of largest size. A coupling is the size of eQVzz/h, for the isotope's tabulated quadrupole moment Q (Stone, IAEA, INDC(NDS)-0833, 2021).", "Spin–orbit coupling is left out, which can move the gradients at and beside Os. In our tests it moved some heavy elements' by next to nothing, and Bi's in Bi₂Se₃ by over half.", "We haven't compared a gradient at Os with measurement, so the known error doesn't cover it."], "caution": "Some of these results are doubtful; see the notes after them.", "values": {"sites": {"Ca": {"Vzz_1e21_V_per_m2": -2.02, "asymmetry": 0.0, "isotope": "43Ca", "quadrupole_coupling_size_MHz": 1.99, "highest_NQR_line_MHz": 0.427}, "Os": {"Vzz_1e21_V_per_m2": 12.2, "asymmetry": 0.0, "Vzz_axis": "along c", "isotope": "189Os", "quadrupole_coupling_size_MHz": 254, "highest_NQR_line_MHz": 127}, "P": {"Vzz_1e21_V_per_m2": 3.29, "asymmetry": 0.0}}}, "structure": {"cell": {"a": 4.083, "c": 9.737}, "sites": [["Ca", "2a", 0, 0, 0], ["Os", "4d", 0, 0.5, 0.25], ["P", "4e", 0, 0, 0.3667]], "relaxed_in": "r²SCAN", "starting_structure": "a calculated one, made by putting other elements into a structure from the Materials Project or the Crystallography Open Database and relaxing it with the learned potential PET-OMat"}, "ground_state": {"method": "r²SCAN", "program": "dft", "energy_above_hull_meV_per_atom": 0, "magnetic_order": "none"}, "notes_on_the_results": {"notes": ["By Löwdin's projections in the DFT code, Os's d orbitals hold 7.32 electrons, and dxy + dx²−y² − (dxz + dyz)/2 − dz² is −0.25, with z along the axis of Vzz. These counts move charge from anions to cations, so they compare only between sites with like neighbours, and to about 0.03 electron. A positive imbalance makes Vzz more positive, but uneven p orbitals, which aren't counted, often outweigh it.", "At Ca and P, a coarser mesh of k-points may change the gradient by up to a quarter, or by 0.04 × 10²¹ V/m² where it is small."]}, "run_times": {"this_property": ["r²SCAN single point with electric field gradients (5 atoms, 4,800 k-points): 16 s on 4 vCPUs (Intel Xeon).", "r²SCAN single point with electric field gradients on a coarser k-mesh as a check (5 atoms, 2,304 k-points): 14 s on 4 vCPUs (Intel Xeon).", "r²SCAN single point (5 atoms, 1,125 k-points): 14 s on 4 vCPUs (Intel Xeon).", "Together these used 2.9 vCPU-minutes."]}}